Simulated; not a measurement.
{"property": "capture of carriers at a defect's level", "host": "4H-SiC", "formula": "SiC", "space_group": "P6_3mc", "defect": "B on a site of Si next to Be on a site of Si", "symbol": "B_Si–Be_Si", "level": "(0/-1)", "lies_on": "the hexagonal site of Si and the hexagonal site of Si", "series": ["Capture at the levels of B_Si–Be_Si in 4H-SiC", "Capture at the (0/-1) level of B_Si in 4H-SiC, alone and with a neighbouring defect", "Capture at the (0/-1) level of Be_Si in 4H-SiC, alone and with a neighbouring defect"], "method": "Every value is calculated by DFT, and not measured, in our plane-wave PAW DFT code. Each is under its method's name: the screened hybrid HSE06; DD-r²SCAN, which is r²SCAN with a share of 1/ε∞ = 0.151 of unscreened exact exchange; the middle-range hybrid HISS; or plain r²SCAN, whose gap is too narrow. The cell has 160 sites, on r²SCAN's lattice, with a shifted 2×2×2 k-mesh and smooth cutoffs centred on 390 eV (HSE06, DD-r²SCAN, HISS and r²SCAN). Each charge's start came from a search of many sites, shapes and spins in r²SCAN and HSE06, on an earlier build. HSE06 relaxed those starts. To find two states that a downhill path joins, one charge's structure is then given the other charge and relaxed. Each method relaxed both states at those spins, and followed each along the line through the minima, with closed shells kept unpolarised. Lower electronic states were searched for at both minima's structures, and not at the other points. The points take a looser SCF tolerance than the default, which moved a test's energy by under 0.2 meV. Where the carrier leaves its orbital on the defect, the difference of the two curves is extended as a straight line. Levels have Kumagai and Oba's correction (Phys. Rev. B 89, 195205), and count from that method's own band edges. The ions beyond the cell are added, as a second vibration that a point charge displaces, to the relaxation energies, Huang–Rhys factors, light, barriers and cross-sections. Cross-sections follow Alkauskas, Yan and Van de Walle (Phys. Rev. B 90, 075202), on each method's anharmonic curves. All take HSE06's electron–phonon coupling with the bands within 26 meV of the edge, uncorrected for the cell's charge, and a point charge's Sommerfeld factor at HSE06's harmonic mean mass. That analysis is by our own code. There is no spin–orbit coupling, dispersion term, vibrational entropy or narrowing of the gap by vibrations.", "lab_check": {"result": "This kind missed most of the marks that were set before it was compared with measurements. Only its levels passed. The figures are HSE06's, mostly for Si, Ge and GaN, and no gate oxide or silicon nitride was checked.", "levels": "Passed in HSE06 and DD-r²SCAN, and missed in the other two. 55 of 57 were found, and missed by 0.13 eV on average (10% of the gap), and by up to 0.67. DD-r²SCAN's missed by 0.13, HISS's by 0.18 and r²SCAN's by 0.28. Differences within a host missed by 0.14 eV, which is 90% of their mean size, though those over 0.2 eV had the right sign in 93% of pairs. The only three in oxides (Ga₂O₃ and ZnO) were all about 0.4 eV too shallow (34 to 71% of their depth). HSE06's gaps of GaN and AlN are 8% too narrow, and the other hybrids' 5 to 16% too wide. Oxides' gaps may be further off.", "relaxation_energies": "Missed. 20 were too large by 0.17 eV on average (53% of the measured mean), as an offset and not a factor, and the other hybrids' were larger still. In GaN about 0.07 eV of that comes from how the measured ones are defined. Changes within a host were good to 28%, and those over 0.1 eV had the right sign in 96% of pairs. Ten phonon energies were 37% too low, largely as they leave out the ions beyond the cell.", "light": "Missed. All 16 energies were too low, by 0.45 eV on average (17%; DD-r²SCAN's missed by 12% and HISS's by 11%) and by up to 1.3 in ZnO, though changes over 0.2 eV within a host all had the right sign. Ten widths in GaN were within 11% on average, but their order was unreliable.", "cross_sections": "Missed badly. 30 of 44 got a value. The 16 that release under three times their relaxation energy were off by a median factor of 10, and by up to 10⁵. The other 14 were off by a median factor of about 6,000, and by up to 10¹⁰ or more, nearly all too low, as were all 7 at attractive centres.", "barriers": "Missed. The cross-sections' own had a value for only 11, which missed by 0.02 eV on average, or as much as their size. Of the 16 classical barriers on the curves, 8 were under 0.1 eV, and the rest were 0.12 to 2.3 eV. So a high barrier or a small cross-section here doesn't show that the real capture is slow."}, "known_error": "A random sample, of 69 levels of 25 defects, was repeated in HSE06 in a cell about twice as large, at one k-point. In gaps over 2 eV the levels moved by 0.3% of the gap on average, the relaxation energies by 1.5% of their mean and the barriers by 5% of theirs. In narrower gaps those were 1.3%, 7% and 27%, the last mostly in a few cases. Cross-sections typically moved under twofold, but at worst by over 10⁵ (in Ge). By the later, fuller set of those repeats, about one in nine distances between the minima, and one in seven Huang–Rhys factors, moved by 10% or more. Searching 26 crossings in all coordinates changed their barriers by about 20% of their mean, and lowered 5 by over 0.1 eV. In a small cell, VASP's HSE06 repeated 172 sums of the two relaxation energies to 0.3% of their mean in the wider gaps, and to 0.5% in the narrower. In one more it ended in another electronic state, and was 55% higher. A barrier that rests on an extended curve is rough. Searching 61 defects again, with three times the random moves, found a lower state at 7 of their 183 stable charges (4%).", "definitions": "Q is the mass-weighted distance along the straight line from the higher charge's minimum (x = 0) to the lower's (x = 1). A charge's relaxation energy is its energy at the other's structure above its own minimum. Its phonon energy is from the cell's curvature along Q about that minimum, and its Huang–Rhys factor counts the phonons in its relaxation. A barrier on the curves is the least classical energy at which the two states meet, with the carrier at its band's edge. Tunnelling or a crossing off the line can make a real activation energy far lower, and a repulsive centre's field adds to it. Marcus's is (released − λ)²/4λ, for the mean relaxation energy λ, where the two are within twofold. A capture is inverted if it releases more than the final charge's relaxation energy. Light's energies are vertical ones, between the level and that band's edge. They're given where they lie in the gap and both charges keep the carrier on the defect, and don't show that it glows. A width is at half height, for a Gaussian. It takes one vibration along the line for all those in the cell, and so is narrower than they would give wherever soft and stiff ones both take part. A cross-section is for direct capture by many phonons alone, into one final structure, and is the coefficient over √(3kT/m), with the density-of-states mass. It leaves out capture through excited or hydrogen-like states, other vibrations, Auger capture and light, so a real one can be far larger. The carrier is taken to be in its band, though many oxides trap holes by themselves. A host's atom between the sites, with an empty site beside it, has sometimes just swung aside by about 1 Å, with its bonds whole. A small v is a vacancy.", "band_gap_eV": {"HSE06": 3.14, "DD-r²SCAN": 3.5, "HISS": 3.68, "r²SCAN": 2.61}, "level_above_valence_band_eV": {"HSE06": 0.22, "DD-r²SCAN": 0.36, "HISS": 0.42}, "distance_between_the_minima_u½Å": {"HSE06": 0.67, "DD-r²SCAN": 0.74, "HISS": 0.97}, "longest_move_of_an_atom_Å": {"HSE06": 0.1, "DD-r²SCAN": 0.12, "HISS": 0.17}, "part_of_each_relaxation_energy_from_ions_beyond_the_cell_eV": 0.09, "states": [{"charge": 0, "net_spin_μB": 1, "structure_in_HSE06": "One B lies on a 4-fold site of Si, with 4 C at 1.59 to 1.96 Å. One Be lies 0.38 Å from a 4-fold site of Si, with 3 C at 1.73 to 1.95 Å. Those two atoms are 3.32 Å apart.", "relaxation_is_a_rough_one_from_an_extended_curve_in": "HSE06, DD-r²SCAN and HISS", "relaxation_energy_eV": {"HSE06": 0.19, "DD-r²SCAN": 0.22, "HISS": 0.44}, "phonon_energy_meV": {"HSE06": 49, "DD-r²SCAN": 50, "HISS": 58}, "Huang_Rhys_factor": {"HSE06": 2.7, "DD-r²SCAN": 3.3, "HISS": 6.8}}, {"charge": -1, "net_spin_μB": 0, "structure_in_HSE06": "One B lies on a 4-fold site of Si, with 4 C at 1.59 to 1.94 Å. One Be lies 0.38 Å from a 4-fold site of Si, with 3 C at 1.79 to 1.80 Å. Those two atoms are 3.32 Å apart.", "relaxation_energy_eV": {"HSE06": 0.36, "DD-r²SCAN": 0.43, "HISS": 0.7}, "phonon_energy_meV": {"HSE06": 75, "DD-r²SCAN": 77, "HISS": 81}, "Huang_Rhys_factor": {"HSE06": 4.4, "DD-r²SCAN": 5.2, "HISS": 8.2}}], "electron_capture": {"reaction": "B_Si–Be_Si(0) + e⁻ → B_Si–Be_Si(-1)", "centre": "neutral", "energy_released_eV": {"HSE06": 2.92, "DD-r²SCAN": 3.14, "HISS": 3.26}, "barrier_rests_on_an_extended_curve_in": "HSE06, DD-r²SCAN and HISS", "barrier_on_the_curves_eV": {"HSE06": "over 2.5", "DD-r²SCAN": "over 2.5"}, "Marcus's_barrier_eV": {"HSE06": "over 2.5", "DD-r²SCAN": "over 2.5", "HISS": "over 2.5"}, "emitted_light_eV": {"HSE06": 2.56, "DD-r²SCAN": 2.71, "HISS": 2.56}, "its_width_at_0_K_eV": {"HSE06": 0.45, "DD-r²SCAN": 0.49, "HISS": 0.56}, "doubts_on_the_cross_section": "In HSE06 the capture releases over three times its relaxation energy, where one vibration gives far too little, and other routes usually take over.", "direct_multiphonon_cross_section_at_300_K_cm²": {"HSE06": "under 1e-24", "DD-r²SCAN": "under 1e-24", "HISS": "under 1e-24"}, "in_HSE06": {"coupling_eV_per_u½Å": 0.02, "coupling_taken_at": "B_Si–Be_Si(0)", "Sommerfeld_factor_at_300_K": 1.0}}, "hole_capture": {"reaction": "B_Si–Be_Si(-1) + h⁺ → B_Si–Be_Si(0)", "centre": "attractive", "energy_released_eV": {"HSE06": 0.22, "DD-r²SCAN": 0.36, "HISS": 0.42}, "barrier_rests_on_an_extended_curve_in": "HSE06, DD-r²SCAN and HISS", "barrier_on_the_curves_eV": {"HSE06": 0.0, "DD-r²SCAN": 0.03, "HISS": 0.0}, "Marcus's_barrier_eV": {"HSE06": 0.0, "DD-r²SCAN": 0.0, "HISS": 0.01}, "absorbed_light_that_frees_the_carrier_eV": {"HSE06": 0.58, "DD-r²SCAN": 0.79, "HISS": 1.12}, "doubts_on_the_cross_section": "A value over 2.6e-14 cm² passes what s-wave scattering allows at 300 K, so it only shows that the capture is very fast.", "direct_multiphonon_cross_section_at_300_K_cm²": {"HSE06": 3e-12, "DD-r²SCAN": 2.1e-12, "HISS": 4.3e-12}, "its_range_among_the_hybrids_in_decades": 0.3, "in_HSE06": {"coupling_eV_per_u½Å": 0.3, "coupling_taken_at": "B_Si–Be_Si(0)", "Sommerfeld_factor_at_300_K": 13.0, "coefficient_at_300_K_cm³_per_s": 2.7e-05, "cross_section_cm²": {"150 K": 5.9e-12, "450 K": 1.9e-12}, "its_activation_energy_near_300_K_eV": -0.03}}, "agreement_between_methods": {"the_level_lies": {"in the gap's lower half": "HSE06, DD-r²SCAN and HISS"}, "the_lower_barrier_on_the_curves_is": {"the hole's": "HSE06, DD-r²SCAN and HISS"}, "the_electron's_capture_is": {"inverted": "HSE06, DD-r²SCAN and HISS"}, "the_hole's_capture_is": {"inverted": "HSE06 and DD-r²SCAN", "not inverted": "HISS"}, "range_of_λ_among_the_hybrids_as_percent_of_its_mean": 76}, "atoms_in_HSE06": {"orbital_that_takes_the_carrier": "By Löwdin's projections at x = 0.5 and one k-point, which can make like atoms differ, it has 27% on C6 (mostly p), 10% on C5 (mostly p), 6% on C4 (mostly p) and 5% on C8 (mostly p), and 14% on the half of the atoms that is furthest from the defect.", "bonds_and_near_distances_that_change_most_Å_from_0_to_-1": ["C6–Be1 1.946 → 1.786", "C4–Be1 1.732 → 1.792", "C5–Be1 1.765 → 1.798", "C5–Si4 1.878 → 1.848", "Si1–C4 1.878 → 1.851", "Si3–C6 1.877 → 1.853"], "columns": "atom | place at x = 0, in Å from the defect's middle | move to x = 1, in Å | moments at x = 0 and 1, in μB | Bader charges likewise", "nearest_atoms": ["B1 | 0.84 1.44 -0.05 | 0.00 0.01 -0.01 | 0.00 0.00 | 1.76 1.75", "Be1 | -0.84 -1.44 0.05 | 0.07 -0.03 -0.06 | 0.05 0.00 | 1.64 1.66", "C1 | -0.54 1.12 -0.79 | -0.01 -0.01 0.00 | 0.01 0.00 | -1.96 -1.95", "C2 | 2.22 0.72 -0.71 | 0.00 -0.01 0.00 | 0.00 0.00 | -2.70 -2.70", "C3 | 0.79 1.54 1.65 | -0.01 0.00 0.00 | 0.01 0.00 | -2.69 -2.70", "C4 | -0.75 -1.12 1.75 | -0.02 -0.01 0.00 | 0.06 0.00 | -2.85 -2.89", "C5 | -2.28 -2.02 -0.78 | -0.02 0.01 0.01 | 0.08 0.00 | -2.83 -2.89", "C6 | 0.81 -2.04 -0.79 | -0.05 0.04 0.02 | 0.30 0.00 | -2.56 -2.89", "C7 | 0.70 3.25 -0.78 | 0.01 0.00 0.00 | 0.00 0.00 | -2.29 -2.33", "Si1 | -2.29 -2.00 2.37 | 0.01 0.01 0.00 | 0.01 0.00 | 2.85 2.86", "Si2 | 0.75 -3.79 -0.12 | 0.02 0.04 -0.02 | 0.03 0.00 | 2.84 2.84", "Si3 | 2.27 -1.07 -0.11 | -0.01 -0.03 -0.02 | 0.03 0.00 | 2.83 2.84", "Si4 | -3.80 -1.11 -0.13 | 0.00 -0.01 0.00 | 0.02 0.00 | 2.84 2.85", "C8 | 3.83 -1.99 -0.76 | 0.01 0.00 0.00 | 0.04 0.00 | -2.81 -2.85"]}, "curves_in_HSE06": {"columns": "x | Q in u½Å | the cell's energy in eV above its own minimum, of B_Si–Be_Si(0) | of B_Si–Be_Si(-1). Brackets mark a point that the curve leaves out, as one charge's electrons are changing their state there or before it, and a dash one that wasn't obtained.", "points": ["-3.97 | -2.65 | 2.592 | (4.827)", "-2.92 | -1.95 | 1.398 | (3.270)", "-1.96 | -1.31 | 0.611 | 2.014", "-1.10 | -0.73 | 0.182 | 1.086", "0.00 | 0.00 | 0.000 | 0.272", "0.25 | 0.17 | 0.008 | 0.156", "0.50 | 0.33 | 0.028 | 0.071", "0.75 | 0.50 | 0.054 | 0.018", "1.00 | 0.67 | (0.079) | 0.000", "1.70 | 1.13 | (0.258) | 0.157", "2.34 | 1.56 | – | 0.631", "2.94 | 1.96 | – | 1.437", "3.52 | 2.35 | – | 2.647"]}, "host_crystal": {"primitive_cell_Å": ["3.0779 0.0000 0.0000", "-1.5390 2.6655 0.0000", "0.0000 0.0000 10.0772"], "supercell_matrix": [[0, 4, 0], [2, -1, -1], [-5, -2, 0]], "nearest_image_Å": 12.3, "means_over_directions_in_r²SCAN": {"optical_permittivity": 6.64, "static_permittivity": 10.0, "mean_longitudinal_optical_phonon_meV": 121}, "masses_of_one_band_and_valley_in_HSE06": {"electron": {"density_of_states": 0.35, "harmonic_mean": 0.34}, "hole": {"density_of_states": 1.6, "harmonic_mean": 0.68}}}, "notes_on_the_results": {"notes_with_values_in_HSE06_unless_they_name_another_method": ["In r²SCAN a carrier spread over the cell on relaxing, so there are no values."]}, "run_times": ["HSE06 relaxation and search for lower electronic states in our DFT code, 3 runs (160 atoms): 20 to 26 s each on one H100.", "HSE06 in our DFT code: both charges' relaxations, the points of both curves, and the searches for lower electronic states (160 atoms): 166 s on one H100.", "HSE06 relaxation of the perfect supercell, and band edges in the primitive cell, in our DFT code (160 atoms): 12 s on one H200.", "HSE06 electron–phonon couplings with the band edges in our DFT code (160 atoms): 96 s on one H100.", "DD-r²SCAN in our DFT code: both charges' relaxations, the points of both curves, and the searches for lower electronic states (160 atoms): 211 s on one H100.", "DD-r²SCAN relaxation of the perfect supercell, and band edges in the primitive cell, in our DFT code (160 atoms): 15 s on one H100.", "HISS in our DFT code: both charges' relaxations, the points of both curves, and the searches for lower electronic states (160 atoms): 229 s on one H100.", "HISS relaxation of the perfect supercell, and band edges in the primitive cell, in our DFT code (160 atoms): 33 s on one H200.", "r²SCAN in our DFT code: both charges' relaxations, the points of both curves, and the searches for lower electronic states (160 atoms): 868 s on 32 vCPUs (AMD EPYC 9755).", "r²SCAN relaxation of the perfect supercell, and band edges in the primitive cell, in our DFT code (160 atoms): 17 s on 32 vCPUs (AMD EPYC)."]}